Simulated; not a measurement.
{"formula": "K3Yb(BO3)2", "space_group": "Pnnm", "property": "refractive index and optical absorption", "method": {"name": "r²SCAN by independent particles, moved to HSE06's gap, without excitons, local fields, phonons or spin–orbit coupling", "program": "dft", "known_error": "We have no test on compounds of ytterbium, and in our tests on 54 other crystals with direct gaps over 1.2 eV, it missed the refractive index measured below the gap by 3% on average."}, "notes": ["Spin–orbit coupling, which is left out, splits a partly filled f shell, and may change the gap and this spectrum markedly.", "The onsets share the error of HSE06's gap. We have no test on such magnets, and in our tests on 44 magnetic insulators of 3d metals HSE06 missed the measured gap by 0.7 eV on average.", "The remaining notes are on the crystal's structure and ground state.", "r²SCAN binds trivalent Yb too weakly, by about 0.6 eV for each Yb atom beyond its usual error, and divalent YbCl₂ by 0.4, in our tests against measurement. It also puts Yb's filled 4f levels too high, which narrows the gap of a compound of divalent Yb or closes it.", "Beside the open 4f shell of trivalent Ce, Eu or Yb, the gap in r²SCAN usually opens at the 4f levels, and was 4 to 8 times too narrow in our tests on five oxides.", "r²SCAN can choose the wrong magnetic order, or give one to a crystal that really has none."], "caution": "Some of these results are doubtful; see the notes after them.", "structure": {"cell": {"a": 6.749, "b": 9.3, "c": 5.499}, "sites": [["K", "2a", 0, 0, 0], ["K", "4g", 0.2278, 0.3323, 0], ["Yb", "2d", 0, 0.5, 0.5], ["B", "4g", 0.2346, 0.6662, 0], ["O", "4g", 0.3089, 0.8048, 0], ["O", "8h", 0.1965, 0.5969, 0.2178]], "relaxed_in": "r²SCAN", "starting_structure": "a guess, made by putting other elements into another crystal's structure, and relaxing or resizing it with learned potentials"}, "values": {"refractive_index_at_long_wavelengths": 1.58, "electronic_permittivity": 2.49, "refractive_index_at_589_nm": 1.59, "refractive_index_at_589_nm_by_polarisation": {"along a": 1.56, "along b": 1.6, "along c": 1.6}, "birefringence_at_long_wavelengths": 0.038, "birefringence_at_589_nm": 0.041, "abbe_number": 65, "onset_of_direct_absorption_at_1_per_μm_eV": 4.23, "onset_above_band_gap_eV": 0.04, "onset_of_direct_absorption_at_10_per_μm_eV": 5.48, "direct_absorption_at_589_nm_per_μm": 0, "efficiency_of_an_ideal_solar_cell_0.5_μm_thick_by_direct_absorption_percent": 0.0}, "ground_state": {"method": "r²SCAN", "program": "dft", "energy_above_hull_meV_per_atom": 0, "magnetic_order": "ferromagnetic", "kind_of_order_is_decided_in_this_method": false}, "notes_on_the_results": {"notes": ["The shift to HSE06's gap, of 3.50 eV, is probably set by d or f levels. It would then be false for the other transitions, and this spectrum far from the real one.", "Every transition is moved up by 3.50 eV, which makes the least direct gap 4.18 eV, as in HSE06. That is also its band gap.", "The transition across r²SCAN's least direct gap, at Γ, is forbidden or nearly so: its Kane energy 2|p|²/m is under 0.01 eV. No transition at that point up to 3.0 eV higher has a mean Kane energy of 1 eV.", "Some polarisation reaches 1 per μm at 4.21 eV, and at 4.35 eV all of them do, a spread of 0.15 eV. By axis, it is first reached at 4.35 eV along a, 4.34 eV along b and 4.21 eV along c.", "Up to 11 eV, the mean ε₂, smoothed by 0.1 eV, has peaks of 0.20 at 4.4 eV and 0.52 at 5.5 eV.", "The shift exceeds the gap that it corrects, so the strength of the absorption near the edge is uncertain. Where that absorption is strong, the index is uncertain too, even at long wavelengths. In a magnet one shift for all transitions is crude, and those within an ion's own shell, which colour many such crystals, are missing. r²SCAN misplaces the f levels of Yb, so the transitions from or to them are unreliable.", "The remaining notes are on the crystal's structure and ground state.", "The magnetic order is undecided, since the lowest states are too close to rank with confidence.", "The gap depends on the order: in r²SCAN and on the same k-points, another state, with opposed spins and no net moment, has a gap that is 0.05 eV wider."]}, "run_times": {"this_property": ["HSE06 single point with band energies (24 atoms, 24 k-points, bands at 5 k-points, spin-polarised): 5.8 min on 16 vCPUs (AMD EPYC).", "r²SCAN single point with independent-particle optics, 2 runs (24 atoms, 120 k-points, spin-polarised): 6.6 min (1 k-point for the optics, 42 empty bands) and 8.7 min (84 empty bands, k·p interpolation between the k-points) on 16 vCPUs.", "Together these used 5.6 vCPU-hours."]}}